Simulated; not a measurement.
{"formula": "Ta2AuAl3", "space_group": "P6_3/mmc", "property": "Bader charges", "method": {"name": "r²SCAN, with Bader's analysis of the density", "program": "our DFT code", "known_error": "In our tests on over 100 crystals, our DFT code's and VASP's mean charges of an element differed by 0.01 e in the median, and by about 0.3 e at most, in perchlorates, where our DFT code's match a calculation with all the electrons."}, "notes": ["A Bader charge is not an oxidation state: in a salt it's usually smaller, and in an alloy it also counts how the atoms share the space.", "Our own script averages the atoms' charges, and gives any maximum of the density on a bond between two like atoms of a non-metal or metalloid to those atoms.", "Electrons between the atoms, as in an electride, count as an atom's unless the density has a maximum there.", "The values leave out spin–orbit coupling."], "caution": "Some of these results are doubtful; see the notes after them.", "structure": {"cell": {"a": 5.187, "c": 8.117}, "sites": [["Ta", "4f", "1/3", "2/3", 0.0723], ["Au", "2a", 0, 0, 0], ["Al", "6h", 0.8271, 0.6542, 0.25]], "relaxed_in": "r²SCAN", "starting_structure": "a calculated one from the Alexandria database"}, "values": {"mean_charges_e": {"Ta": 0.37, "Au": -3.18, "Al": null}, "mean_basin_volumes_Å3": {"Ta": 18.3, "Au": 27.3, "Al": 8.7}, "electrons_outside_the_atoms_per_formula_unit": null}, "ground_state": {"method": "r²SCAN", "program": "our DFT code", "energy_above_hull_meV_per_atom": 0, "magnetic_order": "none"}, "notes_on_the_results": {"notes": ["The density has maxima away from the nuclei, whose 1.20 electrons per formula unit belong to no atom.", "Some are so faint that a small change of the density could remove them. Al has +1.21 e with them and about +0.81 without, so its charge is not settled.", "The basins leave out 5% of the cell, where the density is under 0.001 electrons per bohr³ or belongs to no atom."]}, "run_times": {"this_property": ["Our DFT code, r²SCAN single point with Bader charges (12 atoms, 600 k-points): 91 s on 4 vCPUs (AMD EPYC)."]}}